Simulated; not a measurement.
{"formula": "Mg2Sn3O8", "space_group": "P6_3mc", "property": "piezoelectric response", "method": {"name": "r²SCAN, from the Berry phases and stresses of strained cells, the Born charges and the vibrations at Γ, at 0 K", "program": "dft", "known_error": "In our tests of r²SCAN on three crystals like wurtzite, d₃₃ was 2 to 20% from the measured one, and a soft crystal's coefficients, or those whose electrons' and atoms' parts largely cancel, can be much further off."}, "notes": ["The coefficients are the independent ones of one domain, in Voigt's notation, with x along a and y in the plane of a and b. e is for a held strain, and d for a free crystal.", "The values leave out spin–orbit coupling.", "The remaining notes are on the crystal's structure and ground state.", "The gap in r²SCAN is typically 20 to 30% too narrow, by our tests."], "caution": "The crystal's structure or ground state is in some doubt; see the notes after the results.", "values": {"largest_longitudinal_e_C_per_m2": 0.6, "largest_longitudinal_d_pC_per_N": 5.6, "largest_shear_d_pC_per_N": 5.1, "size_of_hydrostatic_d_pC_per_N": 3.0, "largest_longitudinal_g_mV_m_per_N": 71.4, "largest_thickness_coupling_k2_percent": 3.2, "largest_shear_thickness_coupling_k2_percent": 2.3, "largest_clamped_film_e31f_C_per_m2": 0.42, "largest_harvesting_figure_GPa": 2.3, "e_C_per_m2": {"e15": -0.05, "e31": 0.1, "e33": -0.6}, "d_pC_per_N": {"d15": -1.2, "d31": 1.3, "d33": -5.6}, "elastic_constants_GPa": {"C11": 299, "C12": 118, "C13": 77.9, "C33": 143, "C44": 44.5}}, "structure": {"cell": {"a": 6.245, "c": 9.33}, "sites": [["Mg", "2b", "1/3", "2/3", 0], ["Mg", "2b", "1/3", "2/3", 0.3733], ["Sn", "6c", 0.1644, 0.8356, 0.6597], ["O", "2a", 0, 0, 0.0455], ["O", "2b", "1/3", "2/3", 0.7798], ["O", "6c", 0.1692, 0.8308, 0.2618], ["O", "6c", 0.4817, 0.5183, 0.5326]], "relaxed_in": "r²SCAN", "starting_structure": "a calculated one from the Materials Project"}, "ground_state": {"method": "r²SCAN", "program": "dft", "energy_above_hull_meV_per_atom": 67, "magnetic_order": "none"}, "notes_on_the_results": {"notes": ["The longitudinal e is largest in size along c, at −0.60 C/m². Of that, +0.07 comes from the electrons with the atoms held, and −0.67 from the atoms' shifts, to which the vibration at 203 cm⁻¹ (55% Mg, 35% O and 10% Sn, by kinetic energy) gives −0.44.", "A plate's most nearly longitudinal thickness vibration has a coupling k² of up to 3.2%, with the plate's normal along c. Along it, the static permittivity with the cell held is 8.4, and the stiffness against stretching is 143 GPa. A shear thickness vibration's k² is up to 2.3%, with the normal along any direction 34° from c. Its motion is along (x, y, z) = (−0.68, 0.00, 0.73) if the normal lies between x and z, with an e of 0.33 C/m² in size and a stiffness at zero field of 60.9 GPa. The static permittivity along that normal is 8.7.", "In a film that its substrate holds in the plane, the transverse coefficient e₃₁,f, which is the charge on its faces for a stretch in the plane, is up to 0.42 C/m² in size, with the film's normal along c. With that normal, e₃₁,f is +0.42 C/m² for any stretch in the plane. Of the +0.42, −0.10 comes from the electrons with the atoms held, and +0.52 from the atoms' shifts, which follow the vibration at 203 cm⁻¹ (55% Mg, 35% O and 10% Sn, by kinetic energy). The harvesting figure e₃₁,f²/ε is up to 2.3 GPa, with the normal along c, where the film's relative permittivity is 8.7.", "In size, the largest longitudinal d is 5.6 pC/N, along c. The largest voltage coefficient g of a plate with electrodes on its faces, which is d over the free crystal's permittivity, both along its normal, is 71.4 mV m/N, along c. The largest shear coefficient of any cut is 5.1 pC/N in size, with the field along any direction 37° from c, and the shear in a plane that contains the field. The hydrostatic coefficient, which is the polarisation that an equal pressure on all sides gives, is 3.0 pC/N in size. For a field along the polar axis, in whichever sense gives the larger result, the least of the three principal strain coefficients is −1.3 pC/N.", "The remaining notes are on the crystal's structure and ground state.", "Learned potentials relaxed some other structures of this formula and put them higher, and DFT didn't calculate them, so one may still be lower."]}, "run_times": {"this_property": ["r²SCAN DFPT Γ-point phonons, permittivity and Born charges with their ground state (26 atoms, 75 k-points, further k-points of its own for the field's response): 1.7 min on 16 vCPUs (AMD EPYC).", "r²SCAN single point with Berry-phase polarisation, 5 runs (26 atoms, 48 k-points): 52 to 99 s each on 4 vCPUs (AMD EPYC), summing to 6.0 min.", "Together these used 51 vCPU-minutes."]}}